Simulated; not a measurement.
{"material": "amorphous Al₇₀Zr₂₄Si₆ oxynitride with 50% N", "nominal_atomic_percent": {"Al": 30.17, "N": 28.45, "O": 28.45, "Si": 2.59, "Zr": 10.34}, "how_its_cells_were_made": "The learned potential PET-MAD-S 1.6 cooled 6 melts of about 101 atoms (starting temperature 3400 to 4100 K) at 76 to 89 K/ps, with its pressure corrected to DFT's, to 45% of their starting temperature, and then to 300 K in a few ps. VASP, in r²SCAN+rVV10 without spin, then relaxed each glass's atoms and volume at 0 K. Springs kept the hot anions from pairing. So fast a quench leaves more disorder than a real glass has, and the composition may really crystallise or unmix.", "cells": 6, "density": {"method": "The volume that VASP's r²SCAN+rVV10 gave after the learned potential's quench.", "known_error": "It was 4% from the measured density (root mean square) in 45 oxide glasses and dense films.", "g_per_cm3": 3.88}, "thermal_conductivity": {"method": "Calculated by the harmonic theory of Allen and Feldman, in r²SCAN+rVV10 without spin, by our plane-wave PAW DFT code. That relaxed each cell's atoms again at its volume, to 0.003 eV/Å, and found its force constants by perturbation theory, at 500 eV and Γ. They were interpolated to 4×4×4 wavevectors, with the long-ranged forces of the Born charges. A mode's diffusivity sums its couplings to the others by the heat flux, and we gave that sum's delta function a Gaussian's standard deviation of 1.4 to 1.5 meV, which is four spacings of the lower half of the modes. The modes have Bose–Einstein statistics, and the structure is frozen at every temperature. Anharmonicity, the long free paths of sound waves, any electrons' heat and a film's interfaces are left out.", "known_error": "It usually reads low, and it failed its check on films. For about 55 bulk oxide glasses at room temperature, it gave a median 0.8 of the measured value, and 0.65 to 1.1 for eight in ten. About a quarter of those were measured as diffusivities, which we multiplied by our own heat capacities. For 19 oxide and nitride films the median was 0.8 too, but that range was 0.5 to 1.6, and it predicted the changes between one laboratory's films no better than assuming none. In–Zn and In–Ga–Zn oxides read 0.45 to 0.75, and no oxide of Hf or Zr could be checked. Other temperatures are nearly unchecked, and the cold values can be much lower still, as Si₃N₄'s was at 100 K.", "numerical_tests": "In tests on three to fourteen oxide cells each, other k-points, a higher cutoff or HSE06 moved the value at 300 K by under 2%. Twice the atoms moved Al₂O₃'s by 2%, and SiO₂'s by −1 ± 8%. VASP's force constants, with our own sum, agreed within 3% in two cells.", "cautions": ["Some of these results are doubtful; see the notes after them."], "at_300_k_w_per_m_k": 1.18, "its_standard_error_over_the_cells": 0.02, "by_cell_at_300_k_w_per_m_k": {"1": 1.13, "2": 1.2, "3": 1.14, "4": 1.23, "5": 1.13, "6": 1.22}, "thermal_diffusivity_at_300_k_mm2_per_s": 0.494, "by_temperature_w_per_m_k": {"100 K": 0.464, "150 K": 0.722, "200 K": 0.921, "250 K": 1.07, "300 K": 1.18, "400 K": 1.32, "500 K": 1.4, "600 K": 1.45}, "notes_on_the_results": {"cautions": ["In cell 4, the Bragg reflections are near or over our limit for a glass, so there may be some crystalline order.", "In cell 5, halving or doubling the Gaussian changes the value at 100 K by 12%."]}}, "minimum_thermal_conductivity": {"method": "Cahill and Pohl's formula, for comparison, with the speeds of sound from Voigt's averages of VASP's r²SCAN+rVV10 elastic constants. For those a learned potential proposed how the ions follow a strain.", "known_error": "For about 75 oxides and nitrides, the value at 300 K was a median 1.0 times the measured one, and 0.7 to 1.6 for eight in ten. Such cells' Young's moduli average about a fifth under the measured ones, so the speeds are probably a tenth low.", "longitudinal_and_transverse_speeds_km_per_s": [7.72, 4.29], "at_300_k_w_per_m_k": 1.4, "at_high_temperature_w_per_m_k": 1.8}, "thermodynamics": {"method": "Our harmonic sums over the same r²SCAN+rVV10 modes of our DFT code, at constant volume.", "known_error": "They weren't checked against measurements. They leave out anharmonicity, expansion, the glass transition and the configurational entropy.", "heat_capacity_j_per_g_k": {"100 K": 0.185, "150 K": 0.32, "200 K": 0.439, "250 K": 0.537, "300 K": 0.614, "400 K": 0.718, "500 K": 0.781, "600 K": 0.821}, "vibrational_entropy_at_300_k_j_per_k_and_mole_of_atoms": 14.0, "zero_point_energy_mev_per_atom": 87.4}, "vibrations": {"method": "Our sums over the same harmonic r²SCAN+rVV10 modes and Allen–Feldman diffusivities of our DFT code, with the cells pooled. A participation ratio is 1 where all atoms share a mode's energy equally.", "known_error": "They weren't checked against measurements. In four cells of various glasses, VASP's wavenumbers agreed within about 5 cm⁻¹ (root mean square). So small a cell describes the lowest band poorly, and overstates a localised mode's participation ratio.", "columns": ["per cent of the modes", "their mean diffusivity in mm²/s", "per cent of the conductivity at 300 K", "their mean participation ratio at Γ", "per cent of the infrared intensity at Γ, by the Born charges of every cell"], "by_wavenumber_per_cm": {"0 to 100": [3.0, 1.108, 9.9, 0.17, 0.5], "100 to 200": [11.8, 0.615, 21.3, 0.3, 3.2], "200 to 300": [14.5, 0.559, 22.1, 0.44, 6.0], "300 to 400": [14.4, 0.521, 18.3, 0.46, 9.5], "400 to 500": [12.7, 0.437, 11.7, 0.43, 14.4], "500 to 600": [12.4, 0.343, 7.6, 0.38, 18.7], "600 to 700": [10.6, 0.274, 4.2, 0.32, 20.6], "700 to 800": [10.0, 0.26, 3.0, 0.25, 15.4], "800 to 900": [7.0, 0.249, 1.6, 0.19, 6.8], "900 to 1000": [3.0, 0.152, 0.3, 0.08, 3.6], "1000 to 1100": [0.6, 0.086, 0.0, 0.03, 1.2]}}, "dielectric_response": {"method": "Perturbation theory in r²SCAN+rVV10 by our DFT code, on a shifted 2×2×2 mesh, with the ions' part from the harmonic modes at Γ. One soft mode can dominate that part in a cell, so these are medians over every cell.", "known_error": "These weren't themselves checked against measurements. In 356 oxide cells both constants were a median 2% above those of a method in VASP, whose static constant erred by about 25% against measured oxides. That one was 1.6 to 1.8 times too high for five of nine films with much La or Zr, and only 0.4 to 0.6 of the four highest measured constants, those of Nb₂O₅, SrTa₂O₆, LaLuO₃ and a bismuth borate.", "electronic_dielectric_constant": 4.36, "static_dielectric_constant": 14.7, "mean_born_charges_e": {"Al": 2.75, "N": -2.63, "O": -2.27, "Si": 3.16, "Zr": 4.58}}, "run_times": ["r²SCAN+rVV10 relaxation, perturbation theory with a field and Allen–Feldman sums in our DFT code, 6 runs (100 to 102 atoms): 332 to 396 s each on 16 vCPUs (AMD EPYC)."]}